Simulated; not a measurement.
{"film": "amorphous In–Al–Zn oxide (In:Al:Zn = 3:1:2)", "defect": "an oxygen vacancy", "series": "Oxygen vacancies in amorphous In–Al–Zn oxide (In:Al:Zn = 3:1:2), from site to site", "method": "Plane-wave PAW DFT in our DFT code, at the one k-point (¼, ¼, ¼) and at the film's own fixed lattice. r²SCAN found the structures, with the middle of a smooth cutoff at 330 eV in the searches and then at 540 eV. HSE06, DD-PBE0 and HISS are single points at those structures, at 510 eV. DD-PBE0 has 1/ε∞ = 0.274 of exact exchange, by the film's calculated ε∞, and HISS is a double range-separated hybrid. An even number of electrons was relaxed without spin, and then tested for a lower magnetic state in r²SCAN, but in the hybrids only at saddles with a narrow gap. \"HSE06, relaxed\" is no single point, but has each structure converged again in HSE06. At each charge DFT relaxed starting structures about the site, and for a full shell that stayed there a learned potential proposed more. The lowest form at the site was taken, which needn't be the lowest in the cell. Where hops were searched, it then settled, step by step, into any lower minimum that it reaches with its electrons kept, either over less than 0.2 eV or, if that minimum is no hop away, by a way no higher than its lowest hop. Values are for the settled form unless they say otherwise. A vacancy lies at that O site of the perfect film which is left over when all O are matched to those by the least movement, so it can move while trapped electrons stay on some of the same metals. An ionised one often settles at another site, and its main level then includes that move. Annealing, which wasn't done, would let an ionised one find lower sites and the glass close up further about it, and so raise its levels. Where no other start held two electrons, some moved metals or an O by 1 to 3 Å to make room for them, and how fast such a form arises is unknown. A formation energy has the Fermi level at the conduction edge, counts O from ½O₂ and H from ½H₂ at rest, and has Kumagai and Oba's correction for a charge's images. A level (q/q′) is the Fermi level at which those charges tie. Levels are counted from the same method's conduction edge in the perfect cell, with its atoms at rest, so a negative one is in the gap and a positive one in the band. That edge is at Γ, from a 2×2×2 mesh. Electrons that spread over more than a quarter of the atoms are the band's, and give no value. Atoms' shares and charges, lengths and harmonic wavenumbers are r²SCAN's. A free energy adds the ideal gas and three modes for each atom that comes or goes, and no other change in the film's vibrations or edges. To see whether the glass itself had relaxed, each full shell's form was undone, with any missing O put back in the best of up to 25 holes. A form one hop away wasn't, and may include such a gain. It's the end of one of the lowest few hops, and others may end lower. A metal counts as bonded to O and to H within 2.65 and 2.45 Å for In, 2.35 and 2.2 Å for Al and 2.5 and 2.25 Å for Zn. A bond to O is broken or made if it passes that by 0.15 Å on both sides. Coordinates are in Å from the O, the vacant site, the H or the middle of two H.", "film's_making": "The film is modelled by 6 cubic and periodic cells of 154 atoms, with no surface and no hydrogen of their own. They're fully oxidised (In at +3, Al at +3, Zn at +2), so no cation dopes them, and they have no carriers. A learned potential cooled each from a melt, at 30 K/ps from 1,900 to 700 K, at no pressure. Its cations began mixed at random, and cells so small can't show whether they would separate. r²SCAN relaxed the cells to zero pressure, though a cube keeps a shear stress, mostly of 1 to 2 GPa, and aged them: it put a vacancy (neutral, and +2) or a proton at each O, or a hydride beside each metal atom, relaxed, undid that and relaxed again, and kept forms that were over 0.04 eV lower with no O–O or metal–metal bond. A wider search can still find lower ones. A sputtered or ALD film isn't made so, and its structure may differ.", "known_errors": "A random sample of defects was repeated, across some tens of amorphous oxides of In or Sn with various other cations. At the same structures, 34 r²SCAN levels differed in VASP by 0.03 eV, and 70 formation energies by 0.05 (root mean squares; 2 and 4% of the gap). From each method's conduction edge, 136 levels lay on average 0.53 eV higher in r²SCAN than in the RPA with G₀W₀'s edge, and 0.38 higher in HSE06 (20 and 14% of G₀W₀'s gap). DD-PBE0's and HISS's differed from the RPA's by 2 and 4% of it (root mean squares), though their gaps are 19 and 23% wider. None of those was a one-electron level, or that of a hydroxyl's own search. The following tests are of the same methods in amorphous In–Ga–Zn oxides, and not in this film. At 34 sites r²SCAN's search was repeated with twice the effort and another seed. Of their 60 forms, 49 kept their energy within 0.05 eV. Seven came out lower, by up to 0.4 eV (about 30% of r²SCAN's gap), and four higher, by up to 0.75. Forms in five compositions were relaxed again in cells eight times as large, in r²SCAN at the lower cutoff and with no new search. Some bare vacancies then gave their electrons to the band, and fell by 0.4 to 1.5 eV (30% of r²SCAN's gap or more), so the small cell can hold forms that a film wouldn't. They were all three neutral ones whose filled level lay within 0.3 eV of the conduction edge, three of 13 from there to 0.7, and seven of nine at +1 within 0.6, but none of 13 deeper forms. With electrons kept at the defect, 39 levels moved by 0.05 eV (root mean square; 4% of that gap), and 81 formation energies by 0.06, but 20 others, in which more than five atoms move over 0.5 Å, by 0.18 (15%). Where the ionised vacancy barely stays at its site, how far it settles depends on the search. ", "lab_check": "Nothing that this method gives for defects in this film has been checked against measurements. Against six measured amorphous oxides with Sn or Mg, HSE06's gaps were on average 31% too narrow, and HISS's and DD-PBE0's 12 and 15% off (root mean squares). What follows is of the same method in oxides of In, Ga and Zn alone. We found no measured thermodynamic level or formation energy of this defect in an amorphous film, so those and their trends with composition are unchecked. In crystalline ZnO, each method makes the vacancy deep, with no stable +1 charge, as is observed. Its filled level's depth there was 32% (1.0 eV) less than its absorption peak's energy in HSE06, which misses our bar of 0.8 eV, and 9 to 11% less in DD-PBE0 and HISS. With no bar set, 53 neutral vacancies' filled levels in amorphous InGaZnO₄ were compared with the mean optical depths of states in two sorts of transistor, which were put down to vacancies only by comparison with DFT. On average HSE06's were 17 and 31% too shallow, DD-PBE0's 36 and 13% too deep, and HISS's within 15%. HSE06's gap of amorphous InGaZnO₄ is 21% under measured ones, and DD-PBE0's and HISS's are 8 to 9% over.", "cell": {"atoms": "In33 Al11 Zn22 O88", "side_Å": 12.61, "film's_density_g/cm³": 5.88}, "site": "cell 5, site 90 (InAlZn2), an O that was chosen at random, apart from its cell's others", "that_O_in_the_perfect_film": {"its_metals_(and_how_many_O_each_has)": "Al at 1.76 Å (4 O), Zn at 1.97 Å (4 O), Zn at 1.99 Å (4 O), In at 2.32 Å (6 O)", "Bader_charge_e": -1.48, "electron's_potential_energy_over_the_mean_at_O_eV": -0.14, "atoms_within_3.5_Å_xyz": "O 0.00 0.00 0.00; Al 0.71 0.61 -1.49; Zn 1.17 -0.61 1.46; Zn -0.93 -1.76 0.09; In -1.05 2.05 0.30; O -0.44 1.96 -1.72; O 0.66 -2.60 1.05; O 0.75 -0.50 -2.81; O 2.31 1.31 -1.41; O -1.17 1.62 2.32; O -2.41 -1.50 1.30; O 2.82 0.30 1.42; O 0.84 3.09 0.42; O 0.35 -0.37 3.28; O -3.04 1.43 0.10; O -1.20 -2.64 -1.71"}, "cell's_gap_eV": {"r²SCAN": 1.46, "HSE06": 2.54, "DD-PBE0": 3.46, "HISS": 3.43, "HSE06, relaxed": 2.64}, "calculated_static_permittivity_in_the_correction": 13.8, "charges": [{"charge": "+2", "starting_structures": "29, of which 3 went to another place or bonding", "has_settled_at_another_O_site": {"its_metals_(and_how_many_O_each_has)": "Al at 1.86 Å (5 O), In at 2.10 Å (4 O), In at 2.17 Å (6 O), In at 2.36 Å (6 O)", "Bader_charge_e": -1.42, "electron's_potential_energy_over_the_mean_at_O_eV": -0.03}, "from_the_chosen_site_Å": 4.96, "film's_change": {"furthest_move": "O by 2.77 Å", "move_over_0.5_Å": "3 O and 1 In", "bonds_broken": "4 In–O and 2 Al–O", "bonds_made": "3 In–O, 1 Al–O and 2 Zn–O"}, "atoms_within_3.5_Å_xyz": "Al -0.86 0.50 -1.77; O -0.36 -1.19 -1.62; O -0.77 2.07 -0.95; In 0.82 -2.27 -0.38; O 1.68 1.14 -1.50; In 1.06 2.32 0.12; O -0.27 0.09 2.73; O -2.35 -1.78 0.95; O 1.06 -2.35 1.76; O -2.56 0.09 -1.83; In -2.32 -0.14 2.22; O 2.83 -1.63 -0.26; O 0.08 2.71 1.94; Al 0.95 -1.17 3.03; Zn 3.08 -0.20 -1.58", "formation_energy_eV": {"r²SCAN": 3.13, "HSE06": 3.21, "DD-PBE0": 4.03, "HISS": 4.2, "HSE06, relaxed": 3.35}, "of_which_the_images'_correction_in_r²SCAN_eV": 0.34, "formation_energy_at_the_chosen_site,_before_it_settles_eV": {"r²SCAN": 4.15, "HSE06": 4.23, "DD-PBE0": 5.06, "HISS": 5.23, "HSE06, relaxed": 4.36}}, {"charge": "+1", "starting_structures": "3, of which 2 gave electrons to the conduction band", "trapped_electrons": {"of_the_highest_filled_level": "Al with 3 O has 21% (and gains 0.36 e), Zn with 3 O has 18% (and gains 0.30 e), Zn with 3 O has 10% (and gains 0.15 e)", "closest_of_those_metals": "Zn–Zn at 2.73 Å, against 2.76 in the perfect film"}, "film's_change": {"furthest_move": "O by 0.75 Å", "move_over_0.5_Å": "2 O and 1 In", "bonds_broken": "1 In–O", "bonds_made": "1 In–O"}, "trapped_electrons'_Kohn–Sham_level_eV": {"r²SCAN": -0.78, "HSE06": -1.4, "DD-PBE0": -2.26, "HISS": -2.0, "HSE06, relaxed": -1.37}, "formation_energy_eV": {"r²SCAN": 5.1, "HSE06": 5.09, "DD-PBE0": 5.53, "HISS": 5.8, "HSE06, relaxed": 5.16}, "of_which_the_images'_correction_in_r²SCAN_eV": 0.12}, {"charge": "0", "starting_structures": "33, of which 8 gave electrons to the conduction band", "trapped_electrons": {"of_the_highest_filled_level": "Zn with 2 O has 19% (and gains 0.87 e), Zn with 3 O has 13% (and gains 0.32 e), Al with 3 O has 13% (and gains 0.21 e)", "closest_of_those_metals": "Zn–Zn at 2.48 Å, against 2.76 in the perfect film"}, "film's_change": {"furthest_move": "O by 0.62 Å", "move_over_0.5_Å": "1 O, 1 In and 1 Zn", "bonds_broken": "1 In–O and 1 Zn–O", "bonds_made": "1 In–O"}, "atoms_within_3.5_Å_xyz": "Al 0.71 0.42 -1.30; Zn 0.89 -0.20 1.26; Zn -0.69 -1.71 0.11; O -0.69 1.44 -1.51; In -1.21 2.36 0.25; O 0.91 -0.56 -2.72; O 2.16 1.47 -1.40; O -2.31 -1.48 1.21; O -1.16 1.67 2.24; O 2.67 0.43 1.36; O 0.64 -2.92 0.94; O 0.76 3.11 0.44; O 0.36 -0.28 3.20; O -1.15 -2.70 -1.72; O -3.12 1.54 0.11", "trapped_electrons'_Kohn–Sham_level_eV": {"r²SCAN": -0.9, "HSE06": -1.56, "DD-PBE0": -2.42, "HISS": -2.13, "HSE06, relaxed": -1.62}, "formation_energy_eV": {"r²SCAN": 4.71, "HSE06": 4.47, "DD-PBE0": 4.52, "HISS": 4.85, "HSE06, relaxed": 4.47}}], "level_(+2/0)_from_the_conduction_edge_eV": {"r²SCAN": 0.79, "HSE06": 0.63, "DD-PBE0": 0.24, "HISS": 0.33, "HSE06, relaxed": 0.56}, "stable_charge_at_the_conduction_edge,_before_any_hop": {"r²SCAN": "+2", "HSE06": "+2", "DD-PBE0": "+2", "HISS": "+2", "HSE06, relaxed": "+2"}, "those_methods_agree_on_it": true, "levels_with_every_charge_at_the_chosen_site_eV": {"(+2/0)": {"r²SCAN": 0.28, "HSE06": 0.12, "DD-PBE0": -0.27, "HISS": -0.19, "HSE06, relaxed": 0.06}, "(+2/+1)": {"r²SCAN": 0.95, "HSE06": 0.86, "DD-PBE0": 0.47, "HISS": 0.57, "HSE06, relaxed": 0.8}, "(+1/0)": {"r²SCAN": -0.39, "HSE06": -0.62, "DD-PBE0": -1.01, "HISS": -0.95, "HSE06, relaxed": -0.68}}, "correlation_energy_U_there,_the_second_electron's_level_less_the_first's_eV": {"r²SCAN": -1.34, "HSE06": -1.47, "DD-PBE0": -1.48, "HISS": -1.52, "HSE06, relaxed": -1.48}, "repeats": [{"method": "Exact exchange with RPA correlation in our DFT code, on r²SCAN's orbitals, with a screening cutoff of 200 eV and at the same k-point and structures. The program warns of so coarse a mesh, but in one InGaZnO₄ cell a 2×2×2 one moved a level and two barriers by under 0.01 eV (about 1% of a barrier). The gap and the edge are G₀W₀'s, on r²SCAN, with a 2×2×2 mesh and a screening cutoff of 100 eV, and the images' correction is r²SCAN's.", "cell's_gap_eV": 2.91, "level_(+2/0)_from_the_conduction_edge_eV": 0.33}], "note_on_the_runs": "A run of rough relaxations has up to four, with the time of all and the steps of the longest.", "run_times": ["rough r²SCAN relaxations of a search, in our DFT code, 30 runs (153 to 154 atoms): 64 to 1,857 s each on 4 vCPUs (AMD EPYC, Intel Xeon).", "relaxations with a learned potential, and not DFT, 2 runs (153 atoms): 8 to 9 s each on one shared H100.", "r²SCAN relaxation and single point, in our DFT code, 5 runs (153 to 154 atoms): 142 to 327 s each on 8 vCPUs (AMD EPYC, Intel Xeon).", "single points in HSE06, DD-PBE0, HISS, with the search for lower states, in our DFT code, 5 runs (153 to 154 atoms): 39 to 127 s each on one H100.", "HSE06 relaxation and single point, in our DFT code, 5 runs (153 to 154 atoms): 26 to 70 s each on one H100.", "the molecule O₂ in each method, in our DFT code (2 atoms): 195 s on 8 vCPUs (AMD EPYC).", "r²SCAN force constants by finite differences, in our DFT code (154 atoms): 145 s on 8 vCPUs (AMD EPYC).", "single point with r²SCAN, then GW, in our DFT code (154 atoms): 35 s on one H100.", "single point with r²SCAN, then the RPA, in our DFT code, 2 runs (153 atoms): 83 to 84 s each on one H100.", "single points in r²SCAN, HSE06, DD-PBE0, HISS, with the search for lower states, in our DFT code (154 atoms): 115 s on one H100.", "single points in HSE06, with the search for lower states, in our DFT code (154 atoms): 33 s on one H100."]}